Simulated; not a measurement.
{"formula": "Fe2NiGe2", "space_group": "Pmma", "property": "magnetic moments under pressure", "method": {"name": "r²SCAN, from cells of slightly less and more volume with the shape and atoms relaxed, at 0 K", "program": "dft", "known_error": "In our tests of r²SCAN on three strongly magnetic metals, the net moment's fall with pressure was within 12% of the measured one in two of them, but three times too small in YFe₂, and in 29 crystals whose d ln m/d ln V was 1 or more, another meta-GGA found no magnetic order in half, and typically differed by a factor of two in the rest."}, "notes": ["The remaining notes are on the crystal's structure and ground state.", "r²SCAN puts the magnetic metals Cr, Fe and Co too low in energy beside many of their compounds, so one that has been made can seem unstable, most of all where that element is among its competing phases.", "r²SCAN can give a metal moments that are too large, or that the real one lacks, and can choose the wrong order."], "caution": "Some of these results are doubtful; see the notes after them.", "values": {"log_moment_slope_with_log_volume": 1.12, "hydrostatic_bulk_modulus_GPa": 139}, "structure": {"cell": {"a": 4.951, "b": 3.947, "c": 6.74}, "sites": [["Fe", "2a", 0, 0, 0], ["Fe", "2e", 0.25, 0, 0.3239], ["Ni", "2d", 0, 0.5, 0.5], ["Ge", "2e", 0.25, 0, 0.6773], ["Ge", "2f", 0.25, 0.5, 0.1296]], "relaxed_in": "r²SCAN", "starting_structure": "a calculated one from the Open Quantum Materials Database"}, "ground_state": {"method": "r²SCAN", "program": "dft", "energy_above_hull_meV_per_atom": 110, "magnetic_order": "antiferromagnetic"}, "notes_on_the_results": {"notes": ["With 2% less and more volume (steps of 0.02 in ln V), and the shape and atoms relaxed, in the same magnetic order, the pressure changes by +2.91 and −2.64 GPa, which is a bulk modulus of 139 GPa. Each 1% of volume changes a by 0.33%, b by 0.31% and c by 0.35%.", "The integral of the spin density's size, which is 1.05 μB per atom, changes by −2.31% when squeezed and by +2.17% when stretched, so d ln m/d ln V is 1.12.", "Its elastic constants didn't settle whether the structure is mechanically stable, and these results are for it with its symmetry kept."]}, "run_times": {"this_property": ["r²SCAN relaxation in a fixed cell, 6 runs (20 atoms, 350 k-points, spin-polarised): from 37 s (3 steps) to 2.8 min (4 steps) on 16 vCPUs, summing to 11 min."]}}